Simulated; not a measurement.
{"formula": "Ba3Al2ZrO8", "space_group": "P-3m1", "property": "refractive index and optical absorption", "method": {"name": "r²SCAN by independent particles, moved to HSE06's gap, without excitons, local fields, phonons or spin–orbit coupling", "program": "dft", "known_error": "In our tests on 54 crystals with direct gaps over 1.2 eV, it missed the refractive index measured below the gap by 3% on average, while Abbe numbers were about a quarter too high, and absorption near the edge was often only half the measured."}, "notes": ["The remaining notes are on the crystal's structure and ground state.", "The gap in r²SCAN is typically 20 to 30% too narrow, by our tests."], "structure": {"cell": {"a": 5.765, "c": 7.414}, "sites": [["Ba", "1a", 0, 0, 0], ["Ba", "2d", "1/3", "2/3", 0.3208], ["Al", "2d", "1/3", "2/3", 0.7669], ["Zr", "1b", 0, 0, 0.5], ["O", "2d", "1/3", "2/3", 0.9965], ["O", "6i", 0.1694, 0.8306, 0.6688]], "relaxed_in": "r²SCAN", "starting_structure": "a calculated one from the Alexandria database"}, "values": {"refractive_index_at_long_wavelengths": 1.87, "electronic_permittivity": 3.5, "refractive_index_at_589_nm": 1.9, "refractive_index_at_589_nm_by_polarisation": {"across c": 1.89, "along c": 1.93}, "birefringence_at_long_wavelengths": 0.041, "birefringence_at_589_nm": 0.043, "abbe_number": 41, "onset_of_direct_absorption_at_1_per_μm_eV": 5.28, "onset_above_band_gap_eV": 0.09, "onset_of_direct_absorption_at_10_per_μm_eV": 6.12, "direct_absorption_at_589_nm_per_μm": 0, "efficiency_of_an_ideal_solar_cell_0.5_μm_thick_by_direct_absorption_percent": 0.0}, "ground_state": {"method": "r²SCAN", "program": "dft", "energy_above_hull_meV_per_atom": 48, "magnetic_order": "none"}, "notes_on_the_results": {"notes": ["Every transition is moved up by 0.97 eV, which makes the least direct gap 5.27 eV, as in HSE06. The band gap in HSE06 is 5.20 eV, and without phonons nothing is absorbed between the two.", "The transition across r²SCAN's least direct gap, at Γ, is weak: its Kane energy 2|p|²/m is 0.86 eV, as a mean over polarisations (1.2 across c and 0.20 along c). Several states lie at each end, and the Kane energy is summed over those at one end. The first transition at that point whose mean Kane energy is 1 eV or more lies 1.04 eV higher.", "The polarisations' onsets lie close together: their spread, from where one reaches 1 per μm to where all do, is 0.04 eV.", "Up to 12 eV, the mean ε₂, smoothed, has peaks of 4.1 at 7.6 eV, 3.8 at 9.3 eV and 4.0 at 11.4 eV.", "The onsets share the error of HSE06's gap. In our tests on crystals other than halides to which it gave 4 to 6 eV, HSE06 missed 14 measured band gaps by 0.4 eV on average, nearly always too narrow, and 28 edges of absorption by as much, either way."]}, "run_times": {"this_property": ["HSE06 single point with band energies (14 atoms, 36 k-points, bands at 3 k-points): 18 s on 16 vCPUs (AMD EPYC).", "r²SCAN single point with independent-particle optics, 2 runs (14 atoms, 100 k-points): 11 s (1 k-point for the optics, 46 empty bands) and 15 min (65 empty bands) on 4 vCPUs (AMD EPYC).", "Together these used 65 vCPU-minutes."]}}